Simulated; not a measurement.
{"step": "NH3* + Br* → NH2* + HBr*", "face": "β-Mo₂N(001)", "about": "Part of a network of reactions for the thermal atomic layer deposition of Mo2N on itself. The slab was cut from the crystal at rev-vdW-DF2's lattice (a = 4.244, c = 7.987 Å), and is 10.3 Å thick, with its lowest 67% of atoms held and Mo and N outermost. In rev-vdW-DF2 it had the lowest surface energy of 12 endings with the film's own formula, of 8 low-index faces that aren't polar, each in its smallest cell. In rev-vdW-DF2's tests of this slab with Cl, CO and an adatom, a finer k-mesh than the energies' moved an energy of adsorption by up to 0.03 eV (1.3%), a wider cell (where the site was the same) by 0.01 eV (0.4%), and more held layers by 0.01 eV (0.6%), where the percentages are of those energies' mean size. In rev-vdW-DF2 3.5% of the bulk crystal's phonon modes are imaginary, down to 125i cm⁻¹, so it may distort, though this slab didn't. By that functional's static energies this ending would take up more N wherever the film is stable, so a lone fragment here binds to a face that would probably be partly covered. Vibrations are taken on a rigid slab, so by the reduced mass the stretch of a bond to one of its N, other than H's, can be a quarter or more too low. The film is taken to be this form of the crystal, though it may grow in another, or be amorphous.", "method": "Plane-wave PAW DFT in our DFT code. rev-vdW-DF2 made the structures and vibrations, from starts that learned potentials proposed, and r²SCAN+rVV10, optB88-vdW and RPBE are single points on those structures. optB88-vdW is close kin to rev-vdW-DF2, so their agreement shows little, and RPBE has no dispersion, so it binds large fragments too weakly. A star marks what is adsorbed. Each fragment is alone in its cell on a clean face, where a film that grows is crowded and rough. Energies are electronic, with no zero-point energy unless they say so. The slab is Mo72N36, with its lowest 72 atoms held, in a cell of 1.08 nm² by 27.5 Å, with a dipole correction. Its k-mesh is 2×2 shifted for structures and 3×3 shifted for energies, which are extrapolated from a Gaussian smearing of 0.2 eV. Each energy had a search for lower electronic states. rev-vdW-DF2's also tested for a magnet, and the other methods have spin only where it found one. Wavenumbers are with the slab held still, so by the reduced mass the stretch of a bond to one of its atoms is too low, by up to about half where that atom is much the lighter. Reactants and products are each at their lowest found, and apart, from runs that aren't among those timed here. Atoms count as bonded within 1.22 times the sum of their covalent radii plus 0.1 Å, and hollows of different stacking aren't told apart.", "search": "The learned potential PET-MAD began 36 scans and 80 guesses with the bonds half made, and refined the lowest. Another learned potential climbed from 32 copies of the lowest tops. DFT tried 2 of the lowest paths, and a lower one may exist. Moves between sites and conformers are taken to be faster than the step. One calculator jumped between all these structures, which is the likely cause of any warning on its trajectory's energy.", "known_errors": ["Against 15 barriers of small molecules on Ru, Rh, Ir and NiAl, derived from measurements (three are those of functionals that match molecular beams, one of them RPBE), the mean absolute error was 0.41 eV (46% of the mean size) in rev-vdW-DF2, 0.50 (55%) in r²SCAN+rVV10, 0.35 (39%) in optB88-vdW and 0.16 (18%) in RPBE. On average rev-vdW-DF2 put the 7 from the gas 0.56 eV (77%) too low, the 5 splittings on the surface 0.29 eV (31%) too low and the 3 recombinations 0.28 eV (22%) too high. In rev-vdW-DF2, 29 differences between them of over 0.2 eV (0.87 on average) were 58% off, and 86% had the right sign. So rev-vdW-DF2 missed our pass mark (0.2 eV and 25%, with differences under 50% off and 85% right in sign). RPBE met it. Trends between faces are barely tested. No measured case had a halogen, a precursor or a large ligand, or was on Mo or a silicide.", "A random 162 steps were searched again on PET-MAD alone, about three times as hard and from another seed. In rev-vdW-DF2 its top was over 0.1 eV lower (about 14% of a typical barrier) in 24, and that much higher in 11. Only 10 of the lower ones were converged saddles that lead to the products, and those were at most 0.5 eV lower.", "As a test of the program alone, VASP made r²SCAN+rVV10 single points on the same structures for 1099 steps of smaller fragments without spin. Its barriers differed from our DFT code's by a mean 0.004 eV (0.6% of their mean size), and by at most 0.03."], "outcome": "The top is a saddle that was converged on DFT's forces, with a negative curvature along its mode. DFT relaxations from its two sides gave the structures before and after it. Those could stop at 0.05 eV/Å, so either may be a shelf and no true minimum.", "top_above_the_reactants_eV": {"rev-vdW-DF2": 2.01, "r²SCAN+rVV10": 2.08, "optB88-vdW": 2.02, "RPBE": 2.01, "range": "0.07 eV, 3% of their mean size (0.07 eV without RPBE)"}, "reaction_energy_eV": {"rev-vdW-DF2": 1.96, "r²SCAN+rVV10": 2.08, "optB88-vdW": 1.95, "RPBE": 1.88, "range": "0.20 eV, 10% of their mean size (0.13 eV without RPBE)", "signs": "agree"}, "rates": {"about": "By transition-state theory, at kT/h over the highest in free energy of the top and the two sides, with no tunnelling, diffusion or count of equivalent paths. Where two fragments meet, a constant is per site, and is to be multiplied by both coverages. The adsorbate's atoms vibrate harmonically on a rigid slab, with imaginary modes and those under 50 cm⁻¹ raised to that, which understates the entropy of what is loosely bound.", "°C": [200, 300, 400], "forward": {"rev-vdW-DF2_zero_point_change_to_the_top_eV": -0.17, "rev-vdW-DF2_prefactor_over_the_top_at_300_°C_per_s": "3.6e+11", "log10_rate_constant_per_s": {"rev-vdW-DF2": [-8.1, -4.7, -2.2], "r²SCAN+rVV10": [-8.8, -5.3, -2.7], "optB88-vdW": [-8.2, -4.8, -2.3], "RPBE": [-8.0, -4.6, -2.2], "range": [0.8, 0.7, 0.5], "range_without_RPBE": [0.7, 0.6, 0.5]}}, "backward": {"rev-vdW-DF2_zero_point_change_to_the_top_eV": -0.02, "rev-vdW-DF2_prefactor_over_the_top_at_300_°C_per_s": "2.1e+12", "log10_rate_constant_per_s": {"rev-vdW-DF2": [12.0, 12.1, 12.1], "r²SCAN+rVV10": [12.5, 12.5, 12.5], "optB88-vdW": [11.8, 11.9, 12.0], "RPBE": [11.3, 11.5, 11.6], "range": [1.2, 1.0, 0.9], "range_without_RPBE": [0.7, 0.6, 0.5]}}}, "in_rev-vdW-DF2": {"apart": {"NH3*": "N to 1 Mo", "Br*": "Br to 4 Mo", "HBr*": "Br to 1 Mo", "NH2*": "N to 2 Mo"}, "along_the_path": {"before": {"eV_against_the_top_on_the_structures_mesh": -1.9, "parting_N1–H3_Å": 1.03, "forming_H3–Br5_Å": 2.37, "bonded": "N to 1 Mo; Br to 2 Mo"}, "top": {"eV_against_the_top_on_the_structures_mesh": 0.0, "parting_N1–H3_Å": 2.01, "forming_H3–Br5_Å": 1.5, "bonded": "N to 2 Mo; Br to 1 Mo"}, "after": {"eV_against_the_top_on_the_structures_mesh": -0.02, "parting_N1–H3_Å": 2.54, "forming_H3–Br5_Å": 1.47, "bonded": "N to 2 Mo; Br to 1 Mo"}}, "at_the_top": {"bonds_to_the_slab_Å": {"N1–Mo(s)": [2.21, 2.29], "Br5–Mo(s)": [2.78]}, "own_bonds_Å": {"N1–H2": 1.02, "N1–H4": 1.03, "H3–Br5": 1.5}, "bader_charge_e": -0.52, "bader_charges_e": {"N1": -1.18, "H2": 0.34, "H3": 0.19, "H4": 0.35, "Br5": -0.23}, "work_function_eV": {"clean": 4.15, "with_it": 3.81}, "d_band_centre_of_the_bonded_atoms_when_clean_eV": -0.28, "largest_move_of_a_slab_atom_Å": 0.18, "wavenumbers_cm-1": "93i 56 91 133 236 245 344 450 574 735 899 1480 1816 3337 3427", "structure_Å": "N1 0.00 0.00 1.50; H2 0.82 -0.29 2.03; H3 1.15 1.51 2.16; H4 -0.81 -0.04 2.12; Br5 2.59 1.81 2.45; Mo(s) -0.31 -1.26 -0.30; Mo(s) -0.28 1.50 -0.21; Mo(s) 2.69 1.66 -0.32"}}, "doubts": ["Some of these results are doubtful; see the notes after them."], "notes_on_the_results": {"doubts": ["NH3* had the program's warning on its electronic state: density in vacuum."]}, "run_times": ["a search for a fragment's poses with the learned potential PET-MAD (112 atoms): 133 s on 16 vCPUs (AMD EPYC).", "a search for a step's saddles with the learned potential PET-MAD (113 atoms): 2,872 s on 16 vCPUs (Intel Xeon).", "rev-vdW-DF2 search for a saddle and its ends in our DFT code, with the learned potential PET-MAD choosing the steps, 2 runs (113 atoms): 788 to 11,961 s each on 16 vCPUs (Intel Xeon).", "rev-vdW-DF2 relaxation of a slab in our DFT code (108 atoms): 56 s on 16 vCPUs (AMD EPYC).", "rev-vdW-DF2 single point on a slab in our DFT code, with a search for lower electronic states, 3 runs (108 to 113 atoms): 31 to 1,487 s each on 16 vCPUs (AMD EPYC, Intel Xeon).", "r²SCAN+rVV10 single point on a slab in our DFT code, with a search for lower electronic states, 2 runs (108 to 113 atoms): 227 to 392 s each on 16 vCPUs (AMD EPYC, Intel Xeon).", "optB88-vdW single point on a slab in our DFT code, with a search for lower electronic states, 2 runs (108 to 113 atoms): 95 to 221 s each on 16 vCPUs (AMD EPYC, Intel Xeon).", "RPBE single point on a slab in our DFT code, with a search for lower electronic states, 2 runs (108 to 113 atoms): 122 to 139 s each on 16 vCPUs (Intel Xeon).", "searches for saddles and their ends with a learned potential, and not DFT (113 atoms): 38 s on one shared H100.", "rev-vdW-DF2 force constants of an adsorbate by finite differences in our DFT code (113 atoms): 885 s on 16 vCPUs (AMD EPYC)."]}